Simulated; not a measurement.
{"formula": "YScRuO6", "space_group": "P-31c", "property": "relaxed structure and formation energy", "method": {"name": "r²SCAN", "program": "dft", "known_error": "On oxides and halides in our tests, it missed measured formation enthalpies by 0.07 eV per atom and volumes by 1% on average. Its competing phases and elements may have used any of our builds. Put on one zero, their energies agreed within 0.13 meV per atom in nine of ten, but about one magnetic run in fifty ended in another state."}, "notes": ["A learned potential took the relaxation's first steps, and DFT finished it. No distortion of lower symmetry was looked for, except any that an order of spins or orbitals brings, so the crystal may be unstable against one.", "The hull is built from a list of measured and predicted phases of these elements, in the same method. Most of those were relaxed by a learned potential and then loosely by DFT, which in a few left the potential's cell as it was.", "In our tests the cohesive energies of 22 transition metals missed by 0.4 eV per atom on average, and a compound carries its elements' errors in proportion.", "The states at the Fermi level are averaged over about 0.1 eV.", "Our list of phases has no other structure of this formula, so none was compared.", "Without a U, r²SCAN can turn an insulating oxide or halide with moments into a metal.", "The calculation leaves out spin–orbit coupling, which is strong on Ru, and can change or remove the moments, and with them the order and any gap.", "r²SCAN can give a metal moments that are too large, or that the real one lacks, and can choose the wrong order."], "caution": "Some of these results are doubtful; see the notes after them.", "values": {"formation_energy_eV_per_atom": -2.523, "energy_above_hull_meV_per_atom": 84, "cohesive_energy_eV_per_atom": 6.02, "band_gap_eV": 0.0, "states_at_fermi_level_per_eV_per_atom": 0.38, "unenhanced_sommerfeld_coefficient_mJ_per_K2_per_mol_of_atoms": 0.9, "density_g_per_cm3": 4.85, "volume_Å3_per_atom": 12.58, "magnetic_order": "ferromagnetic", "kind_of_order_is_decided_in_this_method": true, "net_moment_μB_per_formula_unit": 2.0, "dimensions_of_bonding": 3, "is_polar": false, "nearest_neighbours_Å": {"Ru–O": 1.91, "Sc–O": 2.09, "Y–O": 2.28}, "neighbours": {"Y": "6 O at 2.28 Å [YO₆ octahedron]", "Sc": "6 O at 2.09 Å [ScO₆ octahedron, angles 78 to 96°]", "Ru": "6 O at 1.91 Å [RuO₆ octahedron]", "O": "1 Ru at 1.91 Å, 1 Sc at 2.09 Å and 1 Y at 2.28 Å"}, "shortest_distances_of_other_pairs_Å": {"Sc–Ru": 3.02, "Y–Sc": 3.85, "Y–Ru": 3.85}, "lowest_mixture_of_other_formulas": [{"formula": "YRuO4", "space_group": "P2_1/c", "share_of_atoms": 0.667, "formation_energy_eV_per_atom": -2.301, "structure_is_from": "Alexandria"}, {"formula": "Sc2O3", "space_group": "Ia-3", "share_of_atoms": 0.278, "formation_energy_eV_per_atom": -3.857, "structure_is_from": "the Materials Project"}, {"formula": "O2", "space_group": "C2/m", "share_of_atoms": 0.056, "formation_energy_eV_per_atom": -0.028, "structure_is_from": "the Materials Project"}], "energy_above_that_mixture_meV_per_atom": 84}, "structure": {"cell": {"a": 5.228, "c": 9.568}, "sites": [["Y", "2b", 0, 0, 0], ["Sc", "2c", "1/3", "2/3", 0.25], ["Ru", "2d", "2/3", "1/3", 0.25], ["O", "12i", 0.0254, 0.3681, 0.6379]], "relaxed_in": "r²SCAN", "before_relaxation": {"source": "a calculated one from the Alexandria database", "space_group": "P-31c", "cell": {"a": 5.276, "c": 9.707}, "sites": [["Y", "2b", 0, 0, 0], ["Sc", "2c", "1/3", "2/3", 0.25], ["Ru", "2d", "2/3", "1/3", 0.25], ["O", "12i", 0.0235, 0.3661, 0.6379]]}}, "notes_on_the_results": {"notes": ["Through its 6 O, Y shares corners with 6 Sc and 6 Ru. Through its 6 O, Sc shares edges with 3 Ru, and corners with 6 Y. Through its 6 O, Ru shares edges with 3 Sc, and corners with 6 Y.", "The formation energy is relative to hcp Y (ferromagnetic in r²SCAN, unlike the real metal; the moments lower that metal by about 40 meV per Y atom), hcp Sc (ferromagnetic in r²SCAN, unlike the real metal; the moments lower that metal by about 40 meV per Sc atom), hcp Ru and O₂ molecules.", "The Ru ions lie on a symmetry axis and, by a rough count from the net moment, may have their d level partly filled. Uniform strains that split it led to no clearly lower state, but no run started from a Jahn–Teller distortion that alternates from ion to ion. So r²SCAN could have missed a gap that needs such a distortion, or an order of the orbitals or charges."]}, "run_times": {"relaxation_and_ground_state": ["The learned potential PET-MAD, first guess at the structure, which DFT may not use (18 atoms): 10 s on 4 vCPUs (AMD EPYC).", "r²SCAN single point (18 atoms, 48 k-points, spin-polarised): 11 s on 4 vCPUs (AMD EPYC).", "r²SCAN relaxation (18 atoms, 196 k-points, spin-polarised, 6 steps): 14 s on 16 vCPUs (AMD EPYC).", "r²SCAN single point, 4 runs (18 atoms, light settings): from 14 s (150 k-points) to 25 s (150 k-points, spin-polarised) on 4 vCPUs (AMD EPYC), summing to 73 s.", "r²SCAN single point, 9 runs (spin-polarised): from 8 s (18 atoms, 108 k-points, light settings) to 51 s (36 atoms, 300 k-points) on 16 vCPUs (AMD EPYC), summing to 3.5 min.", "r²SCAN single point with band energies, 2 runs (18 atoms, 600 k-points, spin-polarised): 17 s (bands at 15 k-points) and 28 s (bands at 144 k-points) on 16 vCPUs (AMD EPYC).", "Together these used 79 vCPU-minutes."]}}